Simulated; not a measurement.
{"formula": "CsRbNaSb", "space_group": "P-3m1", "property": "electric field gradients and quadrupole couplings", "method": {"name": "r²SCAN+rVV10", "program": "dft", "known_error": "In our tests on 74 crystals, 83 quadrupole couplings of various elements lay typically 10% from the measured ones, and within 25% four times in five, though small ones can be far off."}, "notes": ["The gradients are for atoms at rest. Vzz is the tensor's principal value of largest size. A coupling is the size of eQVzz/h, for the isotope's tabulated quadrupole moment Q (Stone, IAEA, INDC(NDS)-0833, 2021).", "Spin–orbit coupling is left out, which can move the gradients at and beside Sb. In our tests it moved some heavy elements' by next to nothing, and Bi's in Bi₂Se₃ by over half.", "The remaining notes are on the crystal's structure and ground state.", "Without spin–orbit coupling, a narrow gap in r²SCAN+rVV10 of a compound of Sb, Te, Hg or Tl can be too wide as well as too narrow.", "With spin–orbit coupling a gap in r²SCAN+rVV10 is usually too narrow, so it needn't be nearer the real one than the gap without."], "structure": {"cell": {"a": 5.722, "c": 11.974}, "sites": [["Cs", "2d", "1/3", "2/3", 0.0886], ["Rb", "2d", "1/3", "2/3", 0.4167], ["Na", "2c", 0, 0, 0.2646], ["Sb", "2d", "1/3", "2/3", 0.7398]], "relaxed_in": "r²SCAN+rVV10", "starting_structure": "a calculated one from the Open Quantum Materials Database"}, "values": {"sites": {"Cs": {"Vzz_1e21_V_per_m2": -2.48, "asymmetry": 0.0, "isotope": "133Cs", "quadrupole_coupling_size_MHz": 0.206, "highest_NQR_line_MHz": 0.044}, "Rb": {"Vzz_1e21_V_per_m2": -1.38, "asymmetry": 0.0, "isotope": "87Rb", "quadrupole_coupling_size_MHz": 4.45, "highest_NQR_line_MHz": 2.23}, "Na": {"Vzz_1e21_V_per_m2": 1.73, "asymmetry": 0.0, "isotope": "23Na", "quadrupole_coupling_size_MHz": 4.36, "highest_NQR_line_MHz": 2.18}, "Sb": {"Vzz_1e21_V_per_m2": -1.79, "asymmetry": 0.0, "Vzz_axis": "along c", "isotope": "121Sb", "quadrupole_coupling_size_MHz": 23.5, "highest_NQR_line_MHz": 7.06}}}, "ground_state": {"method": "r²SCAN+rVV10", "program": "dft", "energy_above_hull_meV_per_atom": 2, "magnetic_order": "none"}, "notes_on_the_results": {"notes": ["By Löwdin's projections, Sb's p orbital along the axis of Vzz holds 1.49 electrons, and the two across it 1.47 each on average. These counts move charge from anions to cations, so they compare only between sites with like neighbours, and to about 0.03 electron. In our tests an imbalance of under 0.2 electron followed the gradient poorly."]}, "run_times": {"this_property": ["r²SCAN+rVV10 single point with electric field gradients (8 atoms, 196 k-points): 35 s on 4 vCPUs (Intel Xeon).", "r²SCAN+rVV10 single point (8 atoms, 196 k-points): 30 s on 4 vCPUs (Intel Xeon).", "Together these used 4.3 vCPU-minutes."]}}